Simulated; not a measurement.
{"formula": "Na6MgS4", "space_group": "P6_3mc", "property": "point defect", "of": {"defect": "Pm on Na's site", "site": ["Na", "6c", 0.467, 0.533, 0.3301]}, "method": {"name": "HSE06 supercell at one k-point, with the atoms held where r²SCAN left them after a search in PBEsol, and corrected for its size, with the 4f electrons of Pm held in the core, as many as Pm³⁺ has", "program": "VASP 6.6.1, with our DFT code for the band gap and the permittivities, and pydefect 0.10.1 for the correction", "known_error": "This sort of defect wasn't checked systematically, but donors' levels deeper than 0.1 eV were 0.3 eV from measured ones on average, and anion vacancies' 0.5 eV; any level at which the 4f shell of Pm gains or loses an electron is missing, and so is any charge that needs one."}, "notes": ["The 4f electrons of Pm are held in the core, so any band edge, level or trapping that they would bring is left out.", "Only the nearest neighbours are listed, so longer bonds may be left out.", "The remaining notes are on the crystal's structure and ground state.", "The gap in r²SCAN is typically 20 to 30% too narrow, by our tests."], "caution": "Some of these results are doubtful; see the notes after them.", "structure": {"cell": {"a": 9.001, "c": 6.933}, "sites": [["Na", "6c", 0.146, 0.854, 0], ["Na", "6c", 0.467, 0.533, 0.3301], ["Mg", "2b", "1/3", "2/3", 0.713], ["S", "2b", "1/3", "2/3", 0.0632], ["S", "6c", 0.1856, 0.8144, 0.6041]], "relaxed_in": "r²SCAN", "starting_structure": "a guess, made by putting other elements into another crystal's structure, and relaxing or resizing it with learned potentials"}, "values": {"host_band_gap_eV": 3.56, "stable_charges": null, "transition_levels": [{"charges": "+2/+1", "above_valence_band_eV": null, "below_conduction_band_eV": null}, {"charges": "+1/0", "above_valence_band_eV": null, "below_conduction_band_eV": null}]}, "ground_state": {"method": "r²SCAN", "program": "our DFT code", "energy_above_hull_meV_per_atom": 0, "magnetic_order": "none"}, "notes_on_the_results": {"notes": ["Charges from +2 to 0 were calculated, in a supercell of 66 atoms whose images lie 11.4 Å apart. There, at one mean-value k-point, away from Γ, VASP relaxed eleven defect structures with PBEsol, and then, with r²SCAN, the best at each charge that the defect held. A relaxation stops, often at its first step in the second functional, once it is predicted to gain under 4 meV more in the first or 8 meV in the second, and that gain is counted. One that runs out of steps may have up to 50 meV left. The size correction (after Kumagai and Oba) uses a static permittivity of 7.9. Of two sites it is on the one that is lowest at a charge of +2, by 0.28 eV in PBEsol. Its other charges were started only there, and on another site its levels may differ.", "VASP then ran HSE06 on two of the defect's structures and on the perfect cell, with the atoms held. Those are the states that were stable in r²SCAN or might become so, and the hybrid hasn't tested any other charge. The valence-band top is the perfect cell's highest level, moved by r²SCAN's step from its k-point to the true top, and the gap of 3.6 eV is HSE06's by our DFT code.", "As the Fermi level rises through the gap, the defect's charge seems to go from +2 to +1, then 0. (+2/+1) isn't settled: at a charge of +1, the study in r²SCAN, with self-interaction taken out, traps its electron, and the hybrid binds it less than that study does, and by under 0.6 eV if at all, on a structure from that study. (+1/0) isn't settled: at a charge of +1, the study in r²SCAN, with self-interaction taken out, traps its electron, and the hybrid binds it less than that study does, and by under 0.6 eV if at all, on a structure from that study. It isn't known whether the defect can turn negative.", "Counting from the valence-band top, the study from r²SCAN's energies, in the same gap, has (+2/+1) at 2.43 eV; (+1/0) not settled. That study's energy at a charge of +1 isn't plain r²SCAN's, whose self-interaction tends to spread a carrier. The trapped electron's energy is taken from its orbital, as calculated in the same structure without that carrier. Not all of that study's levels are settled.", "At a charge of +2, it has 6 S at 2.73 to 3.14 Å, 2 Mg at 3.19 to 3.53 Å and 2 Na at 3.38 Å, where Na had 5 S at 2.79 to 3.21 Å, 2 Mg at 3.22 to 3.37 Å and 2 Na at 3.24 Å.", "With self-interaction taken out, the study in r²SCAN traps an electron 1.13 eV from the conduction-band bottom, at a charge of +1. Methods can differ by half an eV or more on such a carrier, even on one structure.", "These further numbers aren't settled. A state at a charge of +1 isn't counted, since a carrier is bound less than in r²SCAN with its self-interaction taken out. If it is counted, then by HSE06's own states, at +2 and +1, (+2/+1) lies 0.46 eV below the conduction-band bottom.", "HSE06 often makes so wide a gap too narrow, by a few tenths of an eV or, in the widest, by over 2 eV, so levels may lie further from one edge or both than is given, and one just inside the true gap may be missed."]}, "run_times": {"this_property": ["Our DFT code, r²SCAN single point (22 atoms, 36 k-points): 21 s on 4 vCPUs (Intel Xeon).", "Our DFT code, HSE06 single point (22 atoms, 12 k-points): 41 s on 16 vCPUs (Intel Xeon).", "Our DFT code, r²SCAN single point with band energies (22 atoms, 80 k-points, bands at 4 k-points): 26 s on 4 vCPUs (Intel Xeon).", "Our DFT code, r²SCAN DFPT Γ-point phonons, permittivity and Born charges with their ground state (22 atoms, 36 k-points, further k-points of its own for the field's response): 86 s on 16 vCPUs (Intel Xeon).", "pydefect, finite-size charge corrections, 16 runs: 2 to 8 s each on 4 vCPUs, summing to 49 s.", "Its runs, timed or not, include those on the perfect crystal, and the semilocal search for the defect's structures."]}}